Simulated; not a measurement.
{"formula": "TlPbPrBr6", "space_group": "P-31c", "property": "relaxed structure and formation energy", "method": {"name": "r²SCAN+rVV10", "program": "Our DFT code, and our DFT code for spin–orbit coupling"}, "notes": ["A learned potential took the relaxation's first steps, and DFT finished it. No distortion of lower symmetry was looked for, except any that an order of spins or orbitals brings, so the crystal may be unstable against one.", "The values with spin–orbit coupling rest on a further run, with no atom moved. All the others leave it out. In our tests on four compounds of Pb, formation energies lay 0.12 eV per atom below measured enthalpies on average without the coupling, and 0.03 below with it.", "The hull is built from a list of measured and predicted phases of these elements, in the same method. Most of those were relaxed by a learned potential and then loosely by DFT, which in a few left the potential's cell as it was.", "Our list of phases has no other structure of this formula, so none was compared.", "Pr is calculated as trivalent, with its 4f electrons held in the core, so their moment and levels are left out. Its PAW file is pslibrary's, regenerated with an added f projector that was set by agreement with VASP.", "The gap in r²SCAN+rVV10 is usually too narrow, but the 4f levels that are left out, above all Pr's and Tb's, can really lie inside a wide gap, and make the real one narrower still.", "With spin–orbit coupling a gap in r²SCAN+rVV10 is usually too narrow, so it needn't be nearer the real one than the gap without."], "structure": {"cell": {"a": 7.681, "c": 13.489}, "sites": [["Tl", "2b", 0, 0, 0], ["Pb", "2c", "1/3", "2/3", 0.25], ["Pr", "2d", "2/3", "1/3", 0.25], ["Br", "12i", 0.0097, 0.3696, 0.6257]], "relaxed_in": "r²SCAN+rVV10", "before_relaxation": {"source": "a calculated one from the Alexandria database", "space_group": "P-31c", "cell": {"a": 7.765, "c": 14.271}, "sites": [["Tl", "2b", 0, 0, 0], ["Pb", "2c", "1/3", "2/3", 0.25], ["Pr", "2d", "2/3", "1/3", 0.25], ["Br", "12i", 0.012, 0.3689, 0.6322]]}}, "values": {"formation_energy_eV_per_atom": -1.478, "energy_above_hull_meV_per_atom": 76, "band_gap_eV": 3.71, "gap_is_direct": false, "least_direct_gap_eV": 3.86, "density_g_per_cm3": 4.97, "volume_Å3_per_atom": 38.29, "magnetic_order_without_4f_moments": "none", "formation_energy_with_spin_orbit_eV_per_atom": -1.426, "band_gap_with_spin_orbit_eV": 3.07, "least_direct_gap_with_spin_orbit_eV": 3.07, "dimensions_of_bonding": 3, "is_polar": false, "nearest_neighbours_Å": {"Pr–Br": 2.92, "Pb–Br": 3.02, "Tl–Br": 3.28}, "neighbours": {"Tl": "6 Br at 3.28 Å [TlBr₆ octahedron, angles 84 to 96°]", "Pb": "6 Br at 3.02 Å [PbBr₆ octahedron, angles 82 to 95°]", "Pr": "6 Br at 2.92 Å [PrBr₆ octahedron, angles 85 to 95°]", "Br": "1 Pr at 2.92 Å, 1 Pb at 3.02 Å and 1 Tl at 3.28 Å"}, "lowest_mixture_of_other_formulas": [{"formula": "TlPb2Br5", "space_group": "P2_1/c", "share_of_atoms": 0.444, "formation_energy_eV_per_atom": -1.051, "structure_is_from": "the Materials Project"}, {"formula": "PrBr3", "space_group": "P6_3/m", "share_of_atoms": 0.333, "formation_energy_eV_per_atom": -2.19, "structure_is_from": "the Materials Project"}, {"formula": "Tl2PrBr5", "space_group": "Pnma", "share_of_atoms": 0.222, "formation_energy_eV_per_atom": -1.604, "structure_is_from": "Alexandria"}], "energy_above_that_mixture_meV_per_atom": 76}, "notes_on_the_results": {"notes": ["Through its 6 Br, Tl shares corners with 6 Pb and 6 Pr. Through its 6 Br, Pb shares edges with 3 Pr, and corners with 6 Tl. Through its 6 Br, Pr shares edges with 3 Pb, and corners with 6 Tl.", "The formation energy is relative to hcp Tl, fcc Pb, double hcp Pr and solid Br₂.", "Formation energies here have false steps from one lanthanide to the next. The energy above the hull mostly cancels these steps. These calculations overstate the lanthanides' contraction. In our r²SCAN tests against measured cells, insulators' volumes were typically 2% too large with Pr or Nd and 1 to 2% too small with Dy to Tm, against 0.5% too large with Y, La or Lu.", "No moments survive from a start with parallel spins.", "The band gap is indirect, from Γ to M. The least direct gap lies at Γ.", "The earlier builds can't add it with PAW files that hold 4f electrons in the core. The two runs' gaps are 3.09 eV with the coupling and 3.73 eV without it, and the gap that is given adds that change to the ground state's own."], "on_the_method": {"known_error": "On compounds with a large volume per atom in our tests, it missed measured formation enthalpies by 0.06 eV per atom and volumes by 1.7% on average. Its competing phases and elements may have used any of our builds. Put on one zero, their energies agreed within 0.13 meV per atom in nine of ten, but about one magnetic run in fifty ended in another state."}}, "run_times": {"relaxation_and_ground_state": ["The learned potential PET-OMat, first guess at the structure, which DFT may not use (18 atoms): 7 s on 4 vCPUs (AMD EPYC).", "Our DFT code, r²SCAN+rVV10 single point (18 atoms, 18 k-points, spin-polarised): 35 s on 4 vCPUs (Intel Xeon).", "Our DFT code, r²SCAN+rVV10 relaxation, 2 runs (18 atoms): 4 s (75 k-points, 2 steps) and 34 s (18 k-points, 7 steps) on 16 vCPUs.", "Our DFT code, r²SCAN+rVV10 single point with band energies, 2 runs (18 atoms, 18 k-points): 5 s (bands at 30 k-points) and 19 s (bands at 21 k-points) on 16 vCPUs.", "Our DFT code, r²SCAN+rVV10 single point with band energies (18 atoms, 12 k-points, bands at 9 k-points): 17 s on 16 vCPUs (Intel Xeon).", "Our DFT code, r²SCAN+rVV10+SOC single point with band energies (18 atoms, 12 k-points, bands at 9 k-points, with a search for the band edges over many further k-points): 34 s on 16 vCPUs (Intel Xeon).", "Together these used 33 vCPU-minutes."]}}